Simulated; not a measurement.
{"formula": "C3H5CdCl3N2", "space_group": "C2/c", "property": "refractive index and optical absorption", "method": {"name": "r²SCAN+rVV10 by independent particles, moved to HSE06's gap, without excitons, local fields, phonons or spin–orbit coupling", "program": "dft", "known_error": "In our tests on 54 crystals with direct gaps over 1.2 eV, it missed the refractive index measured below the gap by 3% on average, while Abbe numbers were about a quarter too high, and absorption near the edge was often only half the measured."}, "notes": ["Local fields would lower the index and the absorption most for light polarised perpendicular to its chains.", "The onsets rest on HSE06's gap, which is too narrow in such halides, and leave out excitons, which lower a real edge and so take back part of that error. In our tests on five, that gap lay from 1.5 eV under the measured edge of absorption to 0.3 above it.", "Coordinates of k are in the reciprocal axes of the conventional cell.", "The remaining notes are on the crystal's structure and ground state.", "The gap in r²SCAN+rVV10 is typically 20 to 30% too narrow, by our tests."], "values": {"refractive_index_at_long_wavelengths": 1.74, "electronic_permittivity": 3.02, "refractive_index_at_589_nm": 1.76, "refractive_index_at_589_nm_by_polarisation": {"along b": 1.71, "at 6° from c": 1.77, "nearly perpendicular to the bc plane": 1.81}, "birefringence_at_long_wavelengths": 0.093, "birefringence_at_589_nm": 0.101, "abbe_number": 39, "onset_of_direct_absorption_at_1_per_μm_eV": 5.56, "onset_above_band_gap_eV": 0.29, "onset_of_direct_absorption_at_10_per_μm_eV": 6.0, "direct_absorption_at_589_nm_per_μm": 0, "efficiency_of_an_ideal_solar_cell_0.5_μm_thick_by_direct_absorption_percent": 0.0}, "structure": {"cell": {"a": 22.792, "b": 3.833, "c": 20.688, "beta": 121.9}, "sites": [["Cd", "8f", 0.2072, 0.0439, 0.2994], ["C", "8f", 0.0145, 0.3982, 0.427], ["C", "8f", 0.0815, 0.3059, 0.4832], ["C", "8f", 0.1236, 0.5697, 0.9583], ["N", "8f", 0.0174, 0.4313, 0.8724], ["N", "8f", 0.0832, 0.4125, 0.8915], ["H", "8f", 0.0214, 0.3187, 0.6776], ["H", "8f", 0.035, 0.3549, 0.0791], ["H", "8f", 0.0987, 0.167, 0.5356], ["H", "8f", 0.0946, 0.2927, 0.8546], ["H", "8f", 0.1786, 0.4165, 0.4833], ["Cl", "8f", 0.0829, 0.0311, 0.2667], ["Cl", "8f", 0.1724, 0.4599, 0.6913], ["Cl", "8f", 0.244, 0.4553, 0.8984]], "relaxed_in": "r²SCAN+rVV10", "starting_structure": "a measured one from the Crystallography Open Database"}, "ground_state": {"method": "r²SCAN+rVV10", "program": "dft", "energy_above_hull_meV_per_atom": 194, "magnetic_order": "none"}, "notes_on_the_results": {"notes": ["Every transition is moved up by 0.96 eV, which makes the least direct gap 5.33 eV, as in HSE06. The band gap in HSE06 is 5.27 eV, and without phonons nothing is absorbed between the two.", "The transition across r²SCAN+rVV10's least direct gap, at the zone-boundary point k = (1, 0, 0), is forbidden or nearly so: its Kane energy 2|p|²/m is under 0.01 eV. The first transition at that point whose mean Kane energy is 1 eV or more lies 0.93 eV higher.", "Some polarisation reaches 1 per μm at 5.37 eV, and at 5.74 eV all of them do, a spread of 0.38 eV. The first polarisation lies at 45° from c and the last along b, 90° apart. In between, the strongest absorption falls back to 1.6 per μm, at 5.46 eV.", "Up to 12 eV, the mean ε₂, smoothed by 0.1 eV, has peaks of 2.9 at 6.7 eV, 3.6 at 8.4 eV and 4.4 at 9.0 eV."]}, "run_times": {"this_property": ["HSE06 single point with band energies (56 atoms, 12 k-points, bands at 4 k-points): 41 s on 32 vCPUs (AMD EPYC).", "r²SCAN+rVV10 single point with independent-particle optics (56 atoms, 40 k-points, 20-point k-mesh for the optics, 301 bands, k·p interpolation between the k-points): 74 s on 16 vCPUs (AMD EPYC).", "r²SCAN+rVV10 single point with independent-particle optics (56 atoms, 40 k-points, 1 k-point for the optics, 95 empty bands): 36 s on 16 vCPUs (AMD EPYC).", "Together these used 51 vCPU-minutes."]}}